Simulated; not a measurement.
{"formula": "Zn2SnSiN4", "space_group": "Pmn2_1", "property": "orbital make-up of the electronic states", "method": {"name": "r²SCAN, with Löwdin's projections of the states", "program": "our DFT code", "known_error": "In our tests on 61 crystals, our DFT code and VASP agreed within 0.05 eV on a centre and 1 point on a share nine times in ten, but another choice of orbitals often changes a share by 10 to 60% of itself, and typically moves a centre by 0.1 eV, or by 0.3 for an early metal's d and 0.7 for a metal's p."}, "notes": ["Our DFT code projects the states on free atoms' orbitals, made orthogonal by Löwdin's method, and our own script averages over energy, so counts and shares are approximate.", "A shell's centre is the mean energy of the middle 80% of its filled states, over all its element's atoms, and its marks are the means around their 10% and 90% points. Its count includes its share of the bonds, so a formally empty shell has one too.", "What a shell has below the lowest energy that is counted, as in the 2s bands of N, O and F, is left out, so its count can be short.", "In our tests against measurement (in arXiv:1505.05245 and arXiv:2007.11150), r²SCAN put the d states of Zn and Cd 1.6 to 3.2 eV too high.", "Energies are from the valence-band top, and states are counted down to −12 eV, or −17 for Zn 3d and Sn 5s. A shell may have gaps between its marks, so its centre is a mean and needn't be a level. Weight in a distant band can pull a mark far out, and the centre too.", "The shares of the highest filled and the lowest empty state are means over any states that are degenerate with them. Those within 0.3 eV can differ, since a flatter band nearby can outweigh that state.", "These states are calculated without spin–orbit coupling, which would split Sn 5p.", "The remaining notes are on the crystal's structure and ground state.", "The gap in r²SCAN is typically 20 to 30% too narrow, by our tests."], "caution": "Some of these results are doubtful; see the notes after them.", "structure": {"cell": {"a": 6.348, "b": 5.623, "c": 5.256}, "sites": [["Zn", "4b", 0.2486, 0.1654, 0], ["Sn", "2a", 0, 0.347, 0.5001], ["Si", "2a", 0, 0.6733, 0.0013], ["N", "2a", 0, 0.3771, 0.8934], ["N", "2a", 0, 0.6765, 0.3331], ["N", "4b", 0.2246, 0.8224, 0.8881]], "relaxed_in": "r²SCAN", "starting_structure": "a calculated one from the Alexandria database"}, "values": {"filled_shells": {"Zn 3d": {"electrons_per_atom": 10.0, "centre_eV": -5.37, "lower_mark_eV": -6.3, "upper_mark_eV": -3.4}, "Sn 5s": {"electrons_per_atom": 1.0, "centre_eV": -8.52, "lower_mark_eV": -15.8, "upper_mark_eV": -4.4}, "Sn 5p": {"electrons_per_atom": 1.2, "centre_eV": -4.22, "lower_mark_eV": -6.7, "upper_mark_eV": -1.9}, "Si 3p": {"electrons_per_atom": 1.1, "centre_eV": -4.69, "lower_mark_eV": -6.9, "upper_mark_eV": -2.3}, "N 2p": {"electrons_per_atom": 4.6, "centre_eV": -3.26, "lower_mark_eV": -6.7, "upper_mark_eV": -0.8}}, "shares_within_0.3_eV_of_the_valence_band_top_percent": {"N 2p": 85, "Zn 3d": 10, "the rest": 4}, "shares_within_0.3_eV_of_the_conduction_band_bottom_percent": {"Sn 5s": 21, "N 2p": 16, "Sn 5p": 1, "the rest": 61}, "shares_of_the_highest_filled_state_percent": {"N 2p": 87, "Zn 3d": 10, "the rest": 3}, "shares_of_the_lowest_empty_state_percent": {"Sn 5s": 21, "N 2p": 10, "Sn 5p": 1, "the rest": 68}}, "ground_state": {"method": "r²SCAN", "program": "our DFT code", "energy_above_hull_meV_per_atom": 21, "magnetic_order": "none"}, "notes_on_the_results": {"notes": ["The rest of the states lies in shells that aren't named, such as most elements' outer s, or in no orbital, as between the atoms. At the conduction-band bottom it is so large that the named shells are a poor description. Most metals' empty p shells aren't projected on, so their neighbours' counts and shares take in part of that weight."]}, "run_times": {"this_property": ["Our DFT code, r²SCAN single point with density of states (16 atoms, 100 k-points, 990-point k-mesh for the density of states): 24 s on 16 vCPUs (AMD EPYC)."]}}